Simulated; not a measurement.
{"formula": "Hf3NbMn8", "space_group": "P3m1", "property": "altermagnetism and spin splitting", "method": {"name": "r²SCAN", "program": "dft", "known_error": "Its classing of a given order agreed with a second analysis for all 137 antiferromagnets in our tests, so it is as sure as the calculated order and structure."}, "notes": ["The values leave out spin–orbit coupling.", "The remaining notes are on the crystal's structure and ground state.", "A non-collinear magnetic order, of which none was calculated, may be lower.", "r²SCAN can give a metal moments that are too large, or that the real one lacks, and can choose the wrong order.", "r²SCAN's large moments on Mn made several metals' volumes over 5% too large in our tests."], "caution": "The crystal's structure or ground state is in some doubt; see the notes after the results.", "values": {"is_altermagnet": false, "largest_spin_moment_within_a_sphere_μB": 3.14}, "structure": {"cell": {"a": 5.132, "c": 8.211}, "sites": [["Hf", "1a", 0, 0, 0], ["Hf", "1a", 0, 0, 0.367], ["Hf", "1b", "1/3", "2/3", 0.5059], ["Nb", "1b", "1/3", "2/3", 0.865], ["Mn", "1c", "2/3", "1/3", 0.4355], ["Mn", "1c", "2/3", "1/3", 0.9346], ["Mn", "3d", 0.4954, 0.5046, 0.1831], ["Mn", "3d", 0.8373, 0.1627, 0.6867]], "relaxed_in": "r²SCAN", "starting_structure": "a calculated one, made by putting other elements into a structure from the Materials Project or the Crystallography Open Database and relaxing it with the learned potential PET-OMat"}, "ground_state": {"method": "r²SCAN", "program": "dft", "energy_above_hull_meV_per_atom": 0, "magnetic_order": "antiferromagnetic"}, "notes_on_the_results": {"notes": ["In the calculated order, spins are opposed in 2/3 of the Mn3–Mn3 pairs at 2.50 Å and in 2/3 of the Mn4–Mn4 pairs at 2.50 Å. An element's sites are numbered as they come in the structure. The real crystal's pattern can be another.", "It isn't an altermagnet, since a translation takes one spin's atoms to the other's, which makes the two spins' bands the same at every k-point. None of the orders that were searched is one.", "The remaining notes are on the crystal's structure and ground state.", "In its magnetic order, a distortion strains the crystal by up to 1.2% and shifts atoms by up to 0.09 Å, which is averaged out in the structure that is given."]}}